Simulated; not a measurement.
{"formula": "Yb2P2O7", "space_group": "C2/m", "property": "Bader charges", "method": {"name": "r²SCAN, with Bader's analysis of the density", "program": "our DFT code", "known_error": "In our tests on over 100 crystals, our DFT code's and VASP's mean charges of an element differed by 0.01 e in the median, and by about 0.3 e at most, in perchlorates, where our DFT code's match a calculation with all the electrons."}, "notes": ["Sites are numbered by element in the order of the structure's list, and are given only where an element's atoms differ by 0.05 e or more.", "A Bader charge is not an oxidation state: in a salt it's usually smaller, and in an alloy it also counts how the atoms share the space.", "Our own script averages the atoms' charges, and gives any maximum of the density on a bond between two like atoms of a non-metal or metalloid to those atoms.", "The values leave out spin–orbit coupling.", "The remaining notes are on the crystal's structure and ground state.", "r²SCAN binds trivalent Yb too weakly, by about 0.6 eV for each Yb atom beyond its usual error, and divalent YbCl₂ by 0.4, in our tests against measurement.", "r²SCAN puts ytterbium's filled 4f states too high, so the real gap may be much wider than r²SCAN's.", "With spin–orbit coupling a gap in r²SCAN is usually too narrow, so it needn't be nearer the real one than the gap without."], "values": {"mean_charges_e": {"Yb": 1.69, "P": 3.89, "O": -1.59}, "charges_of_unlike_sites_e": {"O1": -1.66, "O2": -1.58, "O3": -1.58}, "mean_basin_volumes_Å3": {"Yb": 15.7, "P": 2.8, "O": 15.7}}, "structure": {"cell": {"a": 6.892, "b": 9.234, "c": 4.688, "beta": 100.58}, "sites": [["Yb", "4g", 0, 0.3072, 0], ["P", "4i", 0.2135, 0, 0.413], ["O", "2c", 0, 0, 0.5], ["O", "4i", 0.3594, 0, 0.698], ["O", "8j", 0.2261, 0.1372, 0.236]], "relaxed_in": "r²SCAN", "starting_structure": "a calculated one from the Alexandria database"}, "ground_state": {"method": "r²SCAN", "program": "our DFT code", "energy_above_hull_meV_per_atom": 122, "magnetic_order": "none"}, "notes_on_the_results": {"notes": ["The remaining notes are on the crystal's structure and ground state.", "Spin–orbit coupling takes the ground state's density of states at the Fermi level from 0.00 to 1.54 per eV per atom."]}, "run_times": {"this_property": ["Our DFT code, r²SCAN single point with Bader charges (11 atoms, 288 k-points): 41 s on 4 vCPUs (Intel Xeon)."]}}